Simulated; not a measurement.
{"formula": "CaMg2Ga6", "space_group": "P6/mmm", "property": "optical response and colour of a metal", "method": {"name": "r²SCAN", "program": "dft", "known_error": "In our tests on 21 metals, its reflectance near 633 nm missed the measured one by 4 percentage points in the median, but by 19 to 28 in copper, TiN and AuAl₂, and in an earlier test by 38 in VN."}, "notes": ["The spectrum is that of independent particles, without local fields or spin–orbit coupling. The free electrons' damping isn't calculated, but taken as 0.1 eV. The transitions between bands are smeared by 0.1 eV, and their lifetimes, which would smooth peaks and dips, are left out.", "A reflectance is a flat surface's at normal incidence, and the colour is that of its mirror reflection in daylight. They and ε are means over polarisations. The film is free-standing and has that mean ε, and the sunlight is AM1.5G. The sphere is far smaller than the wavelength, and a value for a range is a mean over photon energy.", "The lowest plasmon is taken as the first energy at which ε₁ rises through zero with an ε₂ under 2, or under 5 if that zero is sharp. The strongest peak of energy loss can lie far higher. Over 8 eV ε₁ often grazes zero, so the plasmon can be many eV wide, and another zero could have counted. Its energy hasn't been tested against measurement."], "caution": "The crystal's structure or ground state is in some doubt; see the notes after the results.", "values": {"unscreened_plasma_energy_of_free_electrons_eV": 6.82, "least_unscreened_plasma_energy_over_polarisations_eV": 5.67, "polarisation_of_plasmon_and_onset": "along c", "lowest_plasmon_eV": 13.73, "interband_onset_eV": null, "reflectance_percent": {"450 nm": 76, "550 nm": 76, "633 nm": 73, "650 nm": 72}, "permittivity_at_633_nm": {"ε1": -1.2, "ε2": 31}, "interband_ε2": {"0.5 eV": 62, "0.75 eV": 32, "1 eV": 19, "1.25 eV": 19, "1.5 eV": 16, "2 eV": 31, "3 eV": 13, "5 eV": 4.0}, "plasmonic_quality_−ε1/ε2_at_633_nm": 0.04, "colour_CIELAB": {"L*": 90, "a*": -2, "b*": 0, "C*": 2}, "sunlight_absorbed_by_an_opaque_piece_percent": 26, "daylight_through_a_10_nm_film_percent": 13, "width_of_hyperbolic_range_eV": 0.0, "absorption_of_a_small_sphere_in_water_um2_per_um3": {"400 to 700 nm": 13, "700 to 1350 nm": 3.5}, "mean_interband_ε2_from_800_to_2500_nm": 27}, "structure": {"cell": {"a": 7.498, "c": 3.638}, "sites": [["Ca", "1a", 0, 0, 0], ["Mg", "2c", "1/3", "2/3", 0], ["Ga", "6k", 0.3373, 0, 0.5]], "relaxed_in": "r²SCAN", "starting_structure": "a calculated one from the Alexandria database"}, "ground_state": {"method": "r²SCAN", "program": "dft", "energy_above_hull_meV_per_atom": 86, "magnetic_order": "none"}, "notes_on_the_results": {"notes": ["The free electrons' plasma energy is 6.82 eV (5.7 across c and 8.7 along c). The plasmon is given for light polarised along c, where the crystal conducts best. That polarisation's ε₁ first rises through zero at 3.58 eV, but with an ε₂ of 4.0 that is too damped to count as a plasmon. With such a loss a zero counts only if its width is under a fifth of its energy, and this one's width is 1.40 eV. The lowest zero that is sharp, or has little loss, is the plasmon at 13.73 eV.", "Up to 8 eV, the mean ε₂ of the transitions between bands has a local peak of 32 at 2.1 eV. For light polarised along c, the ε₂ of the transitions between bands is already over 1 at 0.3 eV, the lowest energy that is looked at, so no onset is given. A clear window, in which it stays under 1 just above the plasmon, is looked for only where the plasmon lies under 5 eV.", "At 633 nm, by axis, ε is 9.0 + 44i across c and −22 + 4.3i along c. Depending on the polarisation, it reflects 63% across c and 92% along c, a contrast of 29 points.", "Between 0.5 and 5 eV, a small sphere of it in water absorbs with its most prominent peak at 3.17 eV, where its cross-section for each volume is 63 μm² per μm³ and ε is −3.6 + 2.1i for the polarisation that absorbs most. By 5 eV that cross-section has risen further, to 82. The sphere's plasmon needs ε₁ near −3.5 and a small ε₂.", "From 1.36 eV to 2.10 eV, ε₁ is negative for one polarisation and positive for another, and that is the widest of several such stretches. But to count as hyperbolic it has to be larger in size than ε₂ in both, and no such range is 0.05 eV wide. Within that stretch it comes nearest at 1.64 eV, where ε is 16 + 27i across c and −32 + 7.1i along c.", "The remaining notes are on the crystal's structure and ground state.", "Started from a learned potential's guess instead, DFT relaxes the crystal into another form, with space group P6/mmm and 20.50 Å³ per atom, which is 5 meV per atom lower."]}, "run_times": {"this_property": ["r²SCAN single point with independent-particle optics (9 atoms, 432 k-points, 113 bands, k·p interpolation between the k-points): 2.4 min on 4 vCPUs (Intel Xeon)."]}}